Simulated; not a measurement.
{"formula": "Cs2CuVSe4", "space_group": "Fddd", "property": "spin–orbit splittings at the band edges", "method": {"name": "r²SCAN with spin–orbit coupling", "program": "dft", "known_error": "In our tests on 11 semiconductors with no atom heavier than tellurium, r²SCAN's split-off energies were typically 5% under the measured ones (in Carrier and Wei, arXiv:cond-mat/0403409), while its gaps are usually too narrow, and its spin splittings have had only one test against measurement (Sakano et al., arXiv:1205.3005)."}, "notes": ["The bands, and so the gap, were made self-consistent with spin–orbit coupling, with no atom moved.", "The crystal has an inversion, which with time reversal keeps every level twofold, so no band's spins are split.", "Coordinates of k are in the reciprocal axes of the conventional cell.", "The remaining notes are on the crystal's structure and ground state.", "r²SCAN+rVV10 puts Cu's and Ag's filled d levels too high, so such a compound's gap is typically 0.6 to 1.1 eV too narrow, and can close."], "structure": {"origin_choice": 2, "cell": {"a": 5.646, "b": 14.346, "c": 24.872}, "sites": [["Cs", "16g", 0.125, 0.125, 0.4455], ["Cu", "8a", 0.125, 0.125, 0.125], ["V", "8b", 0.125, 0.125, 0.625], ["Se", "32h", 0.1097, 0.2828, 0.9284]], "relaxed_in": "r²SCAN+rVV10", "starting_structure": "a calculated one, made by putting other elements into a structure from the Materials Project or the Crystallography Open Database and relaxing it with the learned potential PET-OMat"}, "values": {"r²SCAN_gap_without_the_coupling_eV": 1.21, "r²SCAN_gap_with_the_coupling_eV": 1.19, "valence_top_at": "near k = (0.54, 0, 0.85)", "conduction_bottom_at": "Γ", "valence_spin_splitting_meV": 0, "valence_spin_splitting_coefficient_α_eV_Å": 0, "conduction_spin_splitting_meV": 0, "conduction_spin_splitting_coefficient_α_eV_Å": 0}, "ground_state": {"method": "r²SCAN+rVV10", "program": "dft", "energy_above_hull_meV_per_atom": 0, "magnetic_order": "none"}, "notes_on_the_results": {"notes": ["Without the coupling, neither edge is a threefold level that lies clear of the other bands, so no split-off energy is given."]}, "run_times": {"this_property": ["r²SCAN single point, 2 runs (16 atoms): 22 s (20 k-points) and 53 s (80 k-points) on 4 vCPUs (Intel Xeon).", "r²SCAN single point with band energies (16 atoms, 20 k-points, bands at 45 k-points): 12 s on 16 vCPUs (Intel Xeon).", "r²SCAN single point with band energies (16 atoms, 20 k-points, bands at 12 k-points): 30 s on 4 vCPUs (Intel Xeon).", "r²SCAN+SOC single point with band energies (16 atoms, 20 k-points, with a search for the band edges over many further k-points): 24 s on 16 vCPUs (AMD EPYC).", "Together these used 17 vCPU-minutes."]}}